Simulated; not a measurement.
{"formula": "Fe3(P2O7)2", "space_group": "P1", "property": "refractive index and optical absorption", "method": {"name": "r²SCAN+U by independent particles, moved to HSE06's gap, without excitons, local fields, phonons or spin–orbit coupling", "program": "dft", "known_error": "We have no test on magnets, and in our tests on 54 other crystals with direct gaps over 1.2 eV, it missed the refractive index measured below the gap by 3% on average."}, "notes": ["In a magnet one shift for all transitions is crude, and those within an ion's own shell, which colour many such crystals, are missing.", "The onsets share the error of HSE06's gap. In our tests on 44 magnetic insulators of 3d metals, HSE06 missed the measured gap, mostly an edge of absorption, by 0.7 eV on average, and was usually too wide.", "Coordinates of k are in the reciprocal axes of the conventional cell.", "The remaining notes are on the crystal's structure and ground state.", "In our tests on oxides, the gap in r²SCAN with a U missed measured ones by 0.5 eV on average, and was about as often too wide as too narrow.", "r²SCAN+U can choose the wrong magnetic order, or give one to a crystal that really has none."], "caution": "Some of these results are doubtful; see the notes after them.", "structure": {"cell": {"a": 5.681, "b": 6.848, "c": 7.592, "alpha": 81.96, "beta": 76.3, "gamma": 75.02}, "sites": [["Fe", "1a", 0, 0, 0], ["Fe", "1a", 0.1311, 0.5567, 0.2831], ["Fe", "1a", 0.4815, 0.9484, 0.6693], ["P", "1a", 0.0339, 0.8066, 0.6539], ["P", "1a", 0.4548, 0.1847, 0.0183], ["P", "1a", 0.5825, 0.7952, 0.2574], ["P", "1a", 0.8662, 0.1773, 0.427], ["O", "1a", 0.0447, 0.0299, 0.5552], ["O", "1a", 0.1197, 0.6518, 0.518], ["O", "1a", 0.2055, 0.7977, 0.7858], ["O", "1a", 0.2849, 0.3756, 0.0931], ["O", "1a", 0.3276, 0.097, 0.898], ["O", "1a", 0.4301, 0.6762, 0.1968], ["O", "1a", 0.479, 0.0268, 0.1939], ["O", "1a", 0.5579, 0.7917, 0.4602], ["O", "1a", 0.5995, 0.1749, 0.5292], ["O", "1a", 0.7155, 0.1961, 0.9228], ["O", "1a", 0.7694, 0.814, 0.7617], ["O", "1a", 0.864, 0.7367, 0.1642], ["O", "1a", 0.9229, 0.382, 0.4213], ["O", "1a", 0.9404, 0.0867, 0.2494]], "relaxed_in": "r²SCAN+U (U = 2.5 eV on Fe)", "starting_structure": "a calculated one from the Alexandria database"}, "values": {"refractive_index_at_long_wavelengths": 1.75, "electronic_permittivity": 3.05, "refractive_index_at_589_nm": 1.75, "refractive_index_at_589_nm_by_polarisation": {"at 37° from c": 1.67, "at 46° from a": 1.76, "at 29° from b": 1.81}, "birefringence_at_long_wavelengths": 0.125, "birefringence_at_589_nm": 0.136, "abbe_number": null, "onset_of_direct_absorption_at_1_per_μm_eV": 1.59, "onset_above_band_gap_eV": 0.06, "onset_of_direct_absorption_at_10_per_μm_eV": 3.53, "direct_absorption_at_589_nm_per_μm": 1.1, "efficiency_of_an_ideal_solar_cell_0.5_μm_thick_by_direct_absorption_percent": 12.4}, "ground_state": {"method": "r²SCAN+U", "program": "dft", "energy_above_hull_meV_per_atom": 70, "magnetic_order": "ferrimagnetic", "kind_of_order_is_decided_in_this_method": false}, "notes_on_the_results": {"notes": ["Every transition is moved up by 0.59 eV, which makes the least direct gap 1.59 eV, as in HSE06. The band gap in HSE06 is 1.53 eV, and without a phonon or the flip of a spin nothing is absorbed between the two.", "The transition across r²SCAN+U's least direct gap, at the zone-boundary point k = (0.5, 0.5, 0), is weak: its Kane energy 2|p|²/m is 0.02 eV, as a mean over polarisations. No transition at that point up to 3.0 eV higher has a mean Kane energy of 1 eV.", "Some polarisation reaches 1 per μm at 1.59 eV, and each has done so by 3.01 eV. But they don't all reach it at once until 3.31 eV.", "Up to 9 eV, the mean ε₂, smoothed by 0.1 eV, has peaks of 0.66 at 1.7 eV, 1.3 at 4.1 eV, 1.2 at 5.0 eV and 0.85 at 6.5 eV.", "Light of 589 nm lies above the direct gap, so the index there is the real part of a complex one, which we haven't tested and which can change fast with the wavelength. The mean index rises by 0.1284 from 656 to 486 nm, for an Abbe number of 5.8, which doesn't count, since the crystal absorbs at or near those wavelengths.", "Sunlight (AM1.5G) offers 28.1 mA/cm² above the band gap of 1.53 eV, of which a film 500 nm thick on a mirror, with no reflection at its front, absorbs 11.2 by direct transitions. With only the radiative loss of a perfect absorber with that gap, a film's efficiency would be 12.4%.", "The remaining notes are on the crystal's structure and ground state.", "The crystal lies 70 meV per atom above another structure of this formula, one from the Materials Project in space group Pnma.", "The magnetic order is undecided, since the lowest states are too close to rank with confidence."]}, "run_times": {"this_property": ["HSE06 single point with band energies (21 atoms, 36 k-points, bands at 9 k-points, spin-polarised): 1.9 min on 16 vCPUs (AMD EPYC).", "r²SCAN+U single point with independent-particle optics (21 atoms, 160 k-points, 154 bands, k·p interpolation between the k-points, spin-polarised): 2.5 min on 16 vCPUs (AMD EPYC).", "r²SCAN+U single point with independent-particle optics (21 atoms, 160 k-points, 1 k-point for the optics, 42 empty bands, spin-polarised): 4.0 min on 16 vCPUs (AMD EPYC).", "Together these used 2.2 vCPU-hours."]}}